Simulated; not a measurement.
{"formula": "Ba2SrBiO6", "space_group": "P-31c", "property": "plasma frequency and Fermi velocity", "method": {"name": "r²SCAN", "program": "The DFT code and BoltzTraP2 26.3.1", "known_error": "In our tests on 28 metals, its plasma frequencies missed the measured ones by 13% in the median and were mostly too high, most of all in the magnets Fe and FeSn, at 1.7 and 2.6 times the measured."}, "notes": ["BoltzTraP2 interpolated the bands from 8792 irreducible k-points. The sums over the Fermi surface are at 300 K, without spin–orbit coupling. The plasma frequency is Drude's, unscreened. All electrons are taken to have one mean free path λ, which isn't calculated. Correlations that make electrons heavier are left out.", "These are the figures of the magnetic order that is given, and can change much with that order.", "The remaining notes are on the crystal's structure and ground state.", "r²SCAN can give a metal moments that are too large, or that the real one lacks, and can choose the wrong order."], "caution": "The crystal's structure or ground state is in some doubt; see the notes after the results.", "values": {"plasma_frequency_eV": 0.72, "rms_fermi_velocity_1e5_m_per_s": 0.79, "resistivity_times_mean_free_path_1e-16_ohm_m2": 85.6, "lowest_plasma_frequency_eV": 0.58, "highest_plasma_frequency_eV": 0.94, "resistivity_times_mean_free_path_along_best_axis_1e-16_ohm_m2": 53.7, "resistivity_times_mean_free_path_along_worst_axis_1e-16_ohm_m2": 122, "spin_polarisation_of_current_percent": -100}, "structure": {"cell": {"a": 6.299, "c": 11.319}, "sites": [["Ba", "4f", "1/3", "2/3", 0.5598], ["Sr", "2a", 0, 0, 0.25], ["Bi", "2c", "1/3", "2/3", 0.25], ["O", "12i", 0.0757, 0.3851, 0.1398]], "relaxed_in": "r²SCAN", "starting_structure": "a calculated one from the Open Quantum Materials Database"}, "ground_state": {"method": "r²SCAN", "program": "dft", "energy_above_hull_meV_per_atom": 137, "magnetic_order": "ferromagnetic", "kind_of_order_is_decided_in_this_method": false}, "notes_on_the_results": {"notes": ["The plasma frequency is 0.58 eV in the ab plane and 0.94 along c, with a root mean square of 0.72.", "The resistivity times λ is 122 × 10⁻¹⁶ Ω m² in the ab plane and 53.7 along c, with a harmonic mean of 85.6.", "The mean plasma frequency is 0.00 eV for the majority spin and 0.72 eV for the minority spin, which add in squares. In these sums the two spins have 0.00 and 0.63 states per eV and atom. With one relaxation time, the current's spin polarisation is 100%, in favour of the minority spin.", "The remaining notes are on the crystal's structure and ground state.", "The crystal's carriers and moments are those of holes in its anions' p bands. A functional without exact exchange spreads such holes too far, and so can a hybrid on the same symmetric structure. A real crystal would probably trap them, on single anions or in bonds between two, and not be a magnetic metal."]}, "run_times": {"this_property": ["r²SCAN single point with band energies, 34 runs (20 atoms, 320 k-points, spin-polarised): from 41 s (bands at 35 k-points) to 5.5 min (bands at 579 k-points) on 16 vCPUs, summing to 69 min.", "BoltzTraP2, band interpolation and Boltzmann transport, 5 runs (20 atoms, 18 bands): from 4 s (35 irreducible k-points) to 14 s (1,255 irreducible k-points) on 4 vCPUs (AMD EPYC), summing to 34 s.", "BoltzTraP2, band interpolation and Boltzmann transport, 2 runs (20 atoms, 18 bands): 74 s (3,472 irreducible k-points) and 5.6 min (8,792 irreducible k-points) on 32 vCPUs.", "Together these used 22 vCPU-hours."]}}